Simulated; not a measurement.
{"series": "dissociative adsorption, as the crystal changes (reaction: SiH₂Cl₂(g) → SiH₂Cl* + Cl*; face: (11-20); cover of the other sites: none; site: two bonded surface atoms)", "what_changes": "the crystal", "about": "These values are gathered from the members' own records, and the series may have further members that aren't given here. A pair of members is compared in the methods that have both. The methods disagree on it if two put it in opposite orders, each by more than any stated margin, and it's otherwise too close to tell if one is within that margin. Signs are counted likewise. A percentage is null where the mean size is within the margin. Agreement between methods doesn't show that they're right.", "quantities": [{"quantity": "the adsorption energy, in eV", "methods_and_checks": ["Plane-wave PAW DFT on slabs in VASP 6.6.1, with no zero-point terms. A learned potential proposed the structures, r²SCAN+rVV10 converged them, and any other method is a single point on those. This sort of step missed our check against measurements. Against 3 measured activation energies of hydrides' and HCl's sticking on Si(001) and Ge(001), with zero-point terms added and the lowest of our mechanisms for each, r²SCAN+rVV10 was off by 0.33 eV on average (98% of their mean size), and too low in each. On the same structures the error was 0.26 eV (77%) in HSE06-D3(BJ), 0.21 eV (62%) in rev-vdW-DF2, 0.19 eV (57%) in RPBE. An apparent activation energy of sticking is only a rough measure of the saddle's energy from the gas. These checks, and any counts of repeated searches, are from calculations in our DFT code, another code. On our DFT code's structures for 81 cases, VASP's barriers and energies differed from that code's by a mean 0.016 eV in r²SCAN+rVV10 (1.4% of their mean size), by 0.009 eV or less in HSE06-D3(BJ) and RPBE (under 1%), and by 0.031 eV in rev-vdW-DF2 (3%). In the 38 quickest of 64 cases that were repeated whole, r²SCAN+rVV10's values differed by a median 0.013 eV (1%). But three of those searches ended with another path or site, and had values up to fourfold, or 1.5 eV, apart. RPBE has no dispersion term, so can put a state that dispersion binds, as it does a large adsorbed molecule, far too high. The methods' agreement is therefore also counted without it."], "members": [{"member": "AlN, at two bonded surface atoms (bare Al and bare N)", "r²SCAN+rVV10": -2.63, "HSE06-D3(BJ)": -2.85, "rev-vdW-DF2": -2.41, "RPBE": -1.32}, {"member": "GaN, at two bonded surface atoms (bare Ga and bare N)", "r²SCAN+rVV10": -1.18, "HSE06-D3(BJ)": -1.33, "rev-vdW-DF2": -0.98, "RPBE": 0.05}], "agreement": {"margin": 0.03, "all methods but RPBE": {"on_each_member's_sign": {"agree": 2, "disagree": 0}, "on_each_pair's_order": {"agree": 1, "disagree": 0}}, "all methods": {"on_each_member's_sign": {"agree": 1, "disagree": 1}, "on_each_pair's_order": {"agree": 1, "disagree": 0}}, "HSE06-D3(BJ) against r²SCAN+rVV10": {"on_each_member's_sign": {"agree": 2, "disagree": 0}, "on_each_pair's_order": {"agree": 1, "disagree": 0}, "mean_difference": -0.185, "mean_absolute_difference_as_percent_of_the_mean_size": 9.7, "mean_absolute_difference_in_changes_between_members_as_percent_of_their_mean_size": 4.8}, "rev-vdW-DF2 against r²SCAN+rVV10": {"on_each_member's_sign": {"agree": 2, "disagree": 0}, "on_each_pair's_order": {"agree": 1, "disagree": 0}, "mean_difference": 0.21, "mean_absolute_difference_as_percent_of_the_mean_size": 11.0, "mean_absolute_difference_in_changes_between_members_as_percent_of_their_mean_size": 1.4}, "RPBE against r²SCAN+rVV10": {"on_each_member's_sign": {"agree": 1, "disagree": 1}, "on_each_pair's_order": {"agree": 1, "disagree": 0}, "mean_difference": 1.27, "mean_absolute_difference_as_percent_of_the_mean_size": 66.7, "mean_absolute_difference_in_changes_between_members_as_percent_of_their_mean_size": 5.5}}}, {"quantity": "the reaction energy, in eV", "methods_and_checks": ["Plane-wave PAW DFT on slabs in VASP 6.6.1, with no zero-point terms. A learned potential proposed the structures, r²SCAN+rVV10 converged them, and any other method is a single point on those. This sort of step missed our check against measurements. Against 3 measured activation energies of hydrides' and HCl's sticking on Si(001) and Ge(001), with zero-point terms added and the lowest of our mechanisms for each, r²SCAN+rVV10 was off by 0.33 eV on average (98% of their mean size), and too low in each. On the same structures the error was 0.26 eV (77%) in HSE06-D3(BJ), 0.21 eV (62%) in rev-vdW-DF2, 0.19 eV (57%) in RPBE. An apparent activation energy of sticking is only a rough measure of the saddle's energy from the gas. These checks, and any counts of repeated searches, are from calculations in our DFT code, another code. On our DFT code's structures for 81 cases, VASP's barriers and energies differed from that code's by a mean 0.016 eV in r²SCAN+rVV10 (1.4% of their mean size), by 0.009 eV or less in HSE06-D3(BJ) and RPBE (under 1%), and by 0.031 eV in rev-vdW-DF2 (3%). In the 38 quickest of 64 cases that were repeated whole, r²SCAN+rVV10's values differed by a median 0.013 eV (1%). But three of those searches ended with another path or site, and had values up to fourfold, or 1.5 eV, apart. RPBE has no dispersion term, so can put a state that dispersion binds, as it does a large adsorbed molecule, far too high. The methods' agreement is therefore also counted without it."], "members": [{"member": "AlN, at two bonded surface atoms (bare Al and bare N)", "r²SCAN+rVV10": -3.03, "HSE06-D3(BJ)": -3.25, "rev-vdW-DF2": -2.78, "RPBE": -1.66}, {"member": "GaN, at two bonded surface atoms (bare Ga and bare N)", "r²SCAN+rVV10": -2.57, "HSE06-D3(BJ)": -2.73, "rev-vdW-DF2": -2.23, "RPBE": -1.06}], "agreement": {"margin": 0.03, "all methods but RPBE": {"on_each_member's_sign": {"agree": 2, "disagree": 0}, "on_each_pair's_order": {"agree": 1, "disagree": 0}}, "all methods": {"on_each_member's_sign": {"agree": 2, "disagree": 0}, "on_each_pair's_order": {"agree": 1, "disagree": 0}}, "HSE06-D3(BJ) against r²SCAN+rVV10": {"on_each_member's_sign": {"agree": 2, "disagree": 0}, "on_each_pair's_order": {"agree": 1, "disagree": 0}, "mean_difference": -0.19, "mean_absolute_difference_as_percent_of_the_mean_size": 6.8, "mean_absolute_difference_in_changes_between_members_as_percent_of_their_mean_size": 13.0}, "rev-vdW-DF2 against r²SCAN+rVV10": {"on_each_member's_sign": {"agree": 2, "disagree": 0}, "on_each_pair's_order": {"agree": 1, "disagree": 0}, "mean_difference": 0.295, "mean_absolute_difference_as_percent_of_the_mean_size": 10.5, "mean_absolute_difference_in_changes_between_members_as_percent_of_their_mean_size": 19.6}, "RPBE against r²SCAN+rVV10": {"on_each_member's_sign": {"agree": 2, "disagree": 0}, "on_each_pair's_order": {"agree": 1, "disagree": 0}, "mean_difference": 1.44, "mean_absolute_difference_as_percent_of_the_mean_size": 51.4, "mean_absolute_difference_in_changes_between_members_as_percent_of_their_mean_size": 30.4}}}]}